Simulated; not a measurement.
{"formula": "Rb2K2OCl2", "space_group": "I4/mmm", "property": "Bader charges", "method": {"name": "r²SCAN+rVV10, with Bader's analysis of the density", "program": "our DFT code", "known_error": "In our tests on over 100 crystals, our DFT code's and VASP's mean charges of an element differed by 0.01 e in the median, and by about 0.3 e at most, in perchlorates, where our DFT code's match a calculation with all the electrons."}, "notes": ["A Bader charge is not an oxidation state: in a salt it's usually smaller, and in an alloy it also counts how the atoms share the space.", "Our own script averages the atoms' charges, and gives any maximum of the density on a bond between two like atoms of a non-metal or metalloid to those atoms.", "The remaining notes are on the crystal's structure and ground state.", "The gap in r²SCAN+rVV10 is typically 20 to 30% too narrow, by our tests."], "values": {"mean_charges_e": {"Rb": 0.82, "K": 0.8, "O": -1.51, "Cl": -0.87}, "mean_basin_volumes_Å3": {"Rb": 30.4, "K": 20.6, "O": 18.9, "Cl": 41.1}}, "structure": {"cell": {"a": 5.051, "c": 16.506}, "sites": [["Rb", "4e", 0, 0, 0.1604], ["K", "4c", 0, 0.5, 0], ["O", "2a", 0, 0, 0], ["Cl", "4e", 0, 0, 0.3628]], "relaxed_in": "r²SCAN+rVV10", "starting_structure": "a calculated one, made by putting other elements into a structure from the Materials Project or the Crystallography Open Database and relaxing it with the learned potential PET-OMat"}, "ground_state": {"method": "r²SCAN+rVV10", "program": "our DFT code", "energy_above_hull_meV_per_atom": 23, "magnetic_order": "none"}, "repeats": [{"of": "Bader's analysis", "report": ["The program critic2 divided VASP's r²SCAN+rVV10 density of our DFT code's structure among the atoms by Bader's method.", "Bader charges, in e, as each element's mean: Rb +0.82, K +0.79, O −1.50 and Cl −0.87."]}], "notes_on_the_results": {"notes": ["The basins leave out 4% of the cell, where the density is under 0.001 electrons per bohr³."]}, "run_times": {"this_property": ["Our DFT code, r²SCAN+rVV10 single point with Bader charges (7 atoms, 243 k-points): 18 s on 4 vCPUs (Intel Xeon)."]}}